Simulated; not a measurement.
{"step": "WCl6* + Si* → WCl5* + SiCl*", "face": "tetragonal WSi₂(112)", "about": "Part of a network of reactions for the thermal atomic layer deposition of WSi2 on itself. The slab was cut from the crystal at rev-vdW-DF2's lattice (a = 3.226, c = 7.858 Å), and is 8.4 Å thick, with its lowest 57% of atoms held and Si outermost. In rev-vdW-DF2 it had the lowest surface energy of 19 endings of 9 low-index faces that aren't polar, each in its smallest cell, at chemical potentials midway between those of the film's equilibria with its two neighbouring solids. In rev-vdW-DF2's tests of this slab with Cl, CO and an adatom, a finer k-mesh than the energies' moved an energy of adsorption by up to 0.005 eV (0.3%), a wider cell (where the site was the same) by 0.04 eV (2.4%), and more held layers by 0.09 eV (5.5%), where the percentages are of those energies' mean size. Its outer atoms shift off their symmetric places, in patterns that lie within 0.02 eV a cell of one another. The film is taken to be this form of the crystal, though it may grow in another, or be amorphous.", "method": "Plane-wave PAW DFT in our DFT code. rev-vdW-DF2 made the structures and vibrations, from starts that learned potentials proposed, and r²SCAN+rVV10, optB88-vdW and RPBE are single points on those structures. optB88-vdW is close kin to rev-vdW-DF2, so their agreement shows little, and RPBE has no dispersion, so it binds large fragments too weakly. A star marks what is adsorbed. Each fragment is alone in its cell on a clean face, where a film that grows is crowded and rough. Energies are electronic, with no zero-point energy unless they say so. The slab is W24Si60, with its lowest 48 atoms held, in a cell of 1.24 nm² by 27.5 Å, with a dipole correction. Its k-mesh is 2×2 shifted for structures and 3×3 for energies, which are extrapolated from a Gaussian smearing of 0.2 eV. Each energy had a search for lower electronic states. rev-vdW-DF2's also tested for a magnet, and the other methods have spin only where it found one. Wavenumbers are with the slab held still, so by the reduced mass the stretch of a bond to one of its atoms is too low, by up to about half where that atom is much the lighter. Reactants and products are each at their lowest found, and apart, from runs that aren't among those timed here. For a metal complex that any cycle doses, a whole silane, H2, O2, O3 and N2O, that is only among the forms in which it lands from the gas. Atoms count as bonded within 1.22 times the sum of their covalent radii plus 0.1 Å, and hollows of different stacking aren't told apart.", "search": "The learned potential PET-MAD began 18 scans and 40 guesses with the bonds half made, and refined the lowest, which it also tried at 24 other places. Another learned potential climbed from 32 copies of the lowest tops. DFT tried 1 of the lowest paths, and a lower one may exist. Moves between sites and conformers are taken to be faster than the step. One calculator jumped between all these structures, which is the likely cause of any warning on its trajectory's energy.", "known_errors": ["Against 15 barriers of small molecules on Ru, Rh, Ir and NiAl, derived from measurements (three are those of functionals that match molecular beams, one of them RPBE), the mean absolute error was 0.41 eV (46% of the mean size) in rev-vdW-DF2, 0.50 (55%) in r²SCAN+rVV10, 0.35 (39%) in optB88-vdW and 0.16 (18%) in RPBE. On average rev-vdW-DF2 put the 7 from the gas 0.56 eV (77%) too low, the 5 splittings on the surface 0.29 eV (31%) too low and the 3 recombinations 0.28 eV (22%) too high. In rev-vdW-DF2, 29 differences between them of over 0.2 eV (0.87 on average) were 58% off, and 86% had the right sign. So rev-vdW-DF2 missed our pass mark (0.2 eV and 25%, with differences under 50% off and 85% right in sign). RPBE met it. Trends between faces are barely tested. No measured case had a halogen, a precursor or a large ligand, or was on Mo or a silicide.", "In all 26 whole reactions that were checked against tabulated enthalpies (of metal halides, carbonyls and RuO₄), all four methods put the way from the gaseous precursor to the film too far uphill, by a mean 1.6 to 1.9 eV a molecule (47% to 57% of the mean size). Their spread doesn't show this error, and how it's shared among the steps is unknown.", "A random 162 steps were searched again on PET-MAD alone, about three times as hard and from another seed. In rev-vdW-DF2 its top was over 0.1 eV lower (about 14% of a typical barrier) in 24, and that much higher in 11. Only 10 of the lower ones were converged saddles that lead to the products, and those were at most 0.5 eV lower.", "As a test of the program alone, VASP made r²SCAN+rVV10 single points on the same structures for 1099 steps of smaller fragments without spin. Its barriers differed from our DFT code's by a mean 0.004 eV (0.6% of their mean size), and by at most 0.03."], "outcome": "The top is a saddle that was converged on DFT's forces, with a negative curvature along its mode. DFT relaxations from its two sides gave the structures before and after it. Those could stop at 0.05 eV/Å, so either may be a shelf and no true minimum.", "top_above_the_reactants_eV": {"rev-vdW-DF2": 0.76, "r²SCAN+rVV10": 0.78, "optB88-vdW": 0.7, "RPBE": 0.72, "range": "0.08 eV, 11% of their mean size (0.08 eV without RPBE)"}, "reaction_energy_eV": {"rev-vdW-DF2": -1.02, "r²SCAN+rVV10": -1.08, "optB88-vdW": -0.95, "RPBE": -0.5, "range": "0.58 eV, 65% of their mean size (0.13 eV without RPBE)", "signs": "agree"}, "rates": {"about": "By transition-state theory, at kT/h over the highest in free energy of the top and the two sides, with no tunnelling, diffusion or count of equivalent paths. Where two fragments meet, a constant is per site, and is to be multiplied by both coverages. The adsorbate's atoms vibrate harmonically on a rigid slab, with imaginary modes and those under 50 cm⁻¹ raised to that, which understates the entropy of what is loosely bound.", "°C": [200, 300, 400], "forward": {"rev-vdW-DF2_zero_point_change_to_the_top_eV": 0.0, "rev-vdW-DF2_prefactor_over_the_top_at_300_°C_per_s": "6.1e+12", "log10_rate_constant_per_s": {"rev-vdW-DF2": [4.7, 6.1, 7.1], "r²SCAN+rVV10": [4.5, 6.0, 7.0], "optB88-vdW": [5.4, 6.7, 7.6], "RPBE": [5.1, 6.5, 7.4], "range": [0.9, 0.7, 0.6], "range_without_RPBE": [0.9, 0.7, 0.6]}}, "backward": {"rev-vdW-DF2_zero_point_change_to_the_top_eV": -0.02, "rev-vdW-DF2_prefactor_over_the_top_at_300_°C_per_s": "4.3e+13", "log10_rate_constant_per_s": {"rev-vdW-DF2": [-5.2, -1.9, 0.5], "r²SCAN+rVV10": [-6.0, -2.5, -0.1], "optB88-vdW": [-3.7, -0.6, 1.5], "RPBE": [0.8, 3.1, 4.7], "range": [6.8, 5.6, 4.8], "range_without_RPBE": [2.3, 1.9, 1.6]}}}, "in_rev-vdW-DF2": {"apart": {"WCl6*": "Cl to 1 Si (×2)", "Si*": "Si to 4 Si and 1 W", "WCl5*": "W to 2 Si and 1 W; Cl to 1 Si (×4)", "SiCl*": "Si to 2 Si and 1 W"}, "along_the_path": {"before": {"eV_against_the_top_on_the_structures_mesh": -0.73, "parting_W1–Cl7_Å": 2.72, "forming_Cl7–Si8_Å": 3.38, "bonded": "Cl to 1 Si (×2); Si to 2 Si and 1 W"}, "top": {"eV_against_the_top_on_the_structures_mesh": 0.0, "parting_W1–Cl7_Å": 4.19, "forming_Cl7–Si8_Å": 2.25, "bonded": "Cl to 1 Si (×2); Si to 2 Si and 1 W"}, "after": {"eV_against_the_top_on_the_structures_mesh": -0.37, "parting_W1–Cl7_Å": 5.15, "forming_Cl7–Si8_Å": 2.06, "bonded": "Cl to 1 Si; Si to 2 Si and 1 W"}}, "at_the_top": {"bonds_to_the_slab_Å": {"Cl5–Si(s)": [2.24], "Cl7–Si(s)": [2.67], "Si8–Si(s)": [2.31, 2.38], "Si8–W(s)": [2.53]}, "own_bonds_Å": {"W1–Cl2": 2.27, "W1–Cl3": 2.28, "W1–Cl4": 2.25, "W1–Cl5": 2.57, "W1–Cl6": 2.27, "Cl7–Si8": 2.25}, "bader_charge_e": -0.87, "bader_charges_e": {"W1": 1.89, "Cl2": -0.49, "Cl3": -0.47, "Cl4": -0.44, "Cl5": -0.67, "Cl6": -0.49, "Cl7": -0.64, "Si8": 0.43}, "work_function_eV": {"clean": 4.63, "with_it": 5.26}, "d_band_centre_of_the_bonded_atoms_when_clean_eV": -0.31, "moment_of_the_cell_μB": 1.82, "largest_move_of_a_slab_atom_Å": 0.5, "wavenumbers_cm-1": "95i 9 26 29 37 45 59 68 79 89 124 130 130 140 173 203 205 245 300 351 363 375 383 394", "structure_Å": "W1 0.00 0.00 3.78; Cl2 1.92 -0.78 2.87; Cl3 1.02 1.46 5.21; Cl4 -1.01 -1.19 5.41; Cl5 -1.20 -1.68 2.26; Cl6 -1.19 1.59 2.67; Cl7 2.22 3.26 2.36; Si8 3.65 4.46 1.10; Si(s) -1.01 -1.32 0.05; Si(s) 1.98 2.14 -0.06; W(s) 3.75 3.45 -1.22; Si(s) 2.77 5.98 -0.40; Si(s) 5.79 4.87 0.16"}}, "notes": ["WCl6* is taken as it lands from the gas, with no full bond from its W to the slab. A form with one may be much lower, and may be the one in which it lands on another face."], "run_times": ["a search for a fragment's poses with the learned potential PET-MAD (91 atoms): 1,088 s on 16 vCPUs (AMD EPYC).", "a search for a step's saddles with the learned potential PET-MAD (92 atoms): 3,132 s on 16 vCPUs (AMD EPYC).", "rev-vdW-DF2 search for a saddle and its ends in our DFT code, with the learned potential PET-MAD choosing the steps (92 atoms): 735 s on 16 vCPUs (AMD EPYC).", "rev-vdW-DF2 relaxation of a slab in our DFT code (84 atoms): 26 s on 16 vCPUs (AMD EPYC).", "rev-vdW-DF2 single point on a slab in our DFT code, with a search for lower electronic states, 3 runs (84 to 92 atoms): 15 to 322 s each on 16 vCPUs (AMD EPYC).", "r²SCAN+rVV10 single point on a slab in our DFT code, with a search for lower electronic states, 2 runs (84 to 92 atoms): 90 to 622 s each on 16 vCPUs (AMD EPYC).", "optB88-vdW single point on a slab in our DFT code, with a search for lower electronic states, 2 runs (84 to 92 atoms): 30 to 277 s each on 16 vCPUs (AMD EPYC).", "RPBE single point on a slab in our DFT code, with a search for lower electronic states, 2 runs (84 to 92 atoms): 39 to 310 s each on 16 vCPUs (AMD EPYC, Intel Xeon).", "searches for saddles and their ends with a learned potential, and not DFT (92 atoms): 34 s on one shared H100.", "rev-vdW-DF2 force constants of an adsorbate by finite differences in our DFT code, 2 runs (92 atoms): 518 to 546 s each on 16 vCPUs (AMD EPYC)."]}